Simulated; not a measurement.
{"material": "amorphous Hf₀.₉Al₀.₁O₁.₉₅ on GaN", "family": "amorphous insulators on GaN and silicon carbide", "design": {"channel": "GaN", "host": "Hf", "guest": "Al", "share": 0.1, "nitrogen": 0}, "what": "one periodic stack of amorphous Hf₀.₉Al₀.₁O₁.₉₅ and GaN(0001), with two interfaces", "formula": "Al4Ga120Hf33H18N120O81", "method": "Quenched from the melt with the learned potential PET-MAD, and partly relaxed in r²SCAN with the channel's inner planes held. The barriers use this stack's line-up, HSE06 edges for the channel, and dielectric-dependent PBE0 edges for the vibrating glass. The channel is two mirrored halves, whose backs are capped with hydrogen and face each other across a gap.", "check_against_measurements": {"summary": "Barriers for holes were compared with 18 photoemission values from three groups, mostly of simple oxides on GaN. A change of insulator within one group's values was 0.63 eV off, against 1.03 eV for predicting no change, but among the metal oxides alone it was hardly better than predicting no change. Barriers for electrons failed the same check (1.6 eV off, no better than no change), and oxynitrides, the interface's own dipole and the other properties are unchecked.", "properties": {"barrier for holes": {"bar": "missed, with an error in a change of 0.63 eV, where 0.5 was allowed and predicting no change gives 1.03", "least_change_taken_as_resolved": "0.65 eV"}}, "failed": {"barrier for electrons": "an error in a change of 1.63 eV, against a bar of 0.50 and 1.60 for predicting no change"}}, "known_limit": "Against 12 measured cases on GaN and SiC, ten of this method's conduction edges were within about 0.8 eV, as often high as low. MgO's was about 3 eV too low, and that of an oxide of Al and Ti 1.5 eV too high. So a change in the barrier for electrons between insulators was no better than predicting none.", "caveats": ["By our own rule, a cell is partly crystallised if its cations' strongest Bragg peak is over half a perfect crystal's. Glassy ones have 0.15 to 0.4 of it, and some lie between.", "The hybrid's gaps of these glasses can miss those of real films by about 2 eV either way. Silica's is 9.9 eV against a measured 8.9 (Afanas'ev and Stesmans, 2000), and MgO's barriers on GaN are 2.3 eV for holes and 0.1 for electrons, against a measured 1.2 and 2.8 (Supardan and colleagues, 2019)."], "against_photoemission": "This very pair wasn't compared. In the check's HfO₂ on GaN, the barrier for holes is 0.31 eV above the median of 2 series of measurements (whose values span 1.3 eV). This design may miss by another amount.", "quench_ps": 13.8, "partly_crystallised": false, "strongest_bragg_peak_of_the_cations": 0.329, "barriers_ev": {"electrons": 1.832, "holes": 1.083}, "r2scan_gap_at_one_k_point_ev": 2.302, "largest_force_left_ev_angstrom": 0.09, "structure_from_learned_potential": {"lattice_angstrom": [[9.567, 5.524, 0.0], [-9.567, 5.524, 0.0], [0.0, 0.0, 46.888]], "sites_fractional": [["Ga", 0.0037, 0.4986, 0.5999], ["Ga", 0.1698, 0.8298, 0.5983], ["Ga", 0.9976, 0.9953, 0.5991], ["Ga", 0.1695, 0.3349, 0.5993], ["Ga", 0.3356, 0.6646, 0.5973], ["Ga", 0.3335, 0.1666, 0.5982], ["Ga", 0.4992, 0.4956, 0.5966], ["Ga", 0.6663, 0.833, 0.6004], ["Ga", 0.4999, 0.9973, 0.5992], ["Ga", 0.668, 0.3309, 0.5944], ["Ga", 0.8306, 0.6652, 0.5979], ["Ga", 0.8347, 0.1667, 0.5977], ["N", 0.167, 0.6651, 0.5844], ["N", 0.3333, 0.9992, 0.5853], ["N", 0.1638, 0.164, 0.5857], ["N", 0.3337, 0.497, 0.5841], ["N", 0.5021, 0.8333, 0.585], ["N", 0.4992, 0.3282, 0.5833], ["N", 0.6649, 0.6654, 0.5845], ["N", 0.8352, 0.9997, 0.5853], ["N", 0.6669, 0.1629, 0.5838], ["N", 0.8376, 0.5015, 0.5851], ["N", 0.0011, 0.8303, 0.5855], ["N", 0.003, 0.3332, 0.5849], ["Ga", 0.1664, 0.6663, 0.5431], ["Ga", 0.3337, 0.0, 0.5433], ["Ga", 0.1658, 0.1664, 0.5435], ["Ga", 0.3329, 0.4993, 0.5428], ["Ga", 0.5009, 0.8336, 0.5434], ["Ga", 0.4993, 0.3324, 0.5421], ["Ga", 0.6664, 0.6671, 0.5431], ["Ga", 0.8335, 0.9997, 0.5434], ["Ga", 0.6665, 0.1652, 0.5425], ["Ga", 0.8352, 0.5011, 0.543], ["Ga", 0.0005, 0.8331, 0.5433], ["Ga", 0.0007, 0.3336, 0.5433], ["N", 0.0, 0.5, 0.5294], ["N", 0.1667, 0.8333, 0.5294], ["N", 0.0, 0.0, 0.5294], ["N", 0.1667, 0.3333, 0.5294], ["N", 0.3333, 0.6667, 0.5294], ["N", 0.3333, 0.1667, 0.5294], ["N", 0.5, 0.5, 0.5294], ["N", 0.6667, 0.8333, 0.5294], ["N", 0.5, 0.0, 0.5294], ["N", 0.6667, 0.3333, 0.5294], ["N", 0.8333, 0.6667, 0.5294], ["N", 0.8333, 0.1667, 0.5294], ["Ga", 0.0, 0.5, 0.4876], ["Ga", 0.1667, 0.8333, 0.4876], ["Ga", 0.0, 0.0, 0.4876], ["Ga", 0.1667, 0.3333, 0.4876], ["Ga", 0.3333, 0.6667, 0.4876], ["Ga", 0.3333, 0.1667, 0.4876], ["Ga", 0.5, 0.5, 0.4876], ["Ga", 0.6667, 0.8333, 0.4876], ["Ga", 0.5, 0.0, 0.4876], ["Ga", 0.6667, 0.3333, 0.4876], ["Ga", 0.8333, 0.6667, 0.4876], ["Ga", 0.8333, 0.1667, 0.4876], ["N", 0.1667, 0.6667, 0.474], ["N", 0.3333, 1.0, 0.474], ["N", 0.1667, 0.1667, 0.474], ["N", 0.3333, 0.5, 0.474], ["N", 0.5, 0.8333, 0.474], ["N", 0.5, 0.3333, 0.474], ["N", 0.6667, 0.6667, 0.474], ["N", 0.8333, 1.0, 0.474], ["N", 0.6667, 0.1667, 0.474], ["N", 0.8333, 0.5, 0.474], ["N", 0.0, 0.8333, 0.474], ["N", 1.0, 0.3333, 0.474], ["Ga", 0.1667, 0.6667, 0.4322], ["Ga", 0.3333, 1.0, 0.4322], ["Ga", 0.1667, 0.1667, 0.4322], ["Ga", 0.3333, 0.5, 0.4322], ["Ga", 0.5, 0.8333, 0.4322], ["Ga", 0.5, 0.3333, 0.4322], ["Ga", 0.6667, 0.6667, 0.4322], ["Ga", 0.8333, 1.0, 0.4322], ["Ga", 0.6667, 0.1667, 0.4322], ["Ga", 0.8333, 0.5, 0.4322], ["Ga", 0.0, 0.8333, 0.4322], ["Ga", 1.0, 0.3333, 0.4322], ["N", 0.0, 0.5, 0.4186], ["N", 0.1667, 0.8333, 0.4186], ["N", 0.0, 0.0, 0.4186], ["N", 0.1667, 0.3333, 0.4186], ["N", 0.3333, 0.6667, 0.4186], ["N", 0.3333, 0.1667, 0.4186], ["N", 0.5, 0.5, 0.4186], ["N", 0.6667, 0.8333, 0.4186], ["N", 0.5, 0.0, 0.4186], ["N", 0.6667, 0.3333, 0.4186], ["N", 0.8333, 0.6667, 0.4186], ["N", 0.8333, 0.1667, 0.4186], ["Ga", 0.0, 0.5, 0.3768], ["Ga", 0.1667, 0.8333, 0.3768], ["Ga", 0.0, 0.0, 0.3768], ["Ga", 0.1667, 0.3333, 0.3768], ["Ga", 0.3333, 0.6667, 0.3768], ["Ga", 0.3333, 0.1667, 0.3768], ["Ga", 0.5, 0.5, 0.3768], ["Ga", 0.6667, 0.8333, 0.3768], ["Ga", 0.5, 0.0, 0.3768], ["Ga", 0.6667, 0.3333, 0.3768], ["Ga", 0.8333, 0.6667, 0.3768], ["Ga", 0.8333, 0.1667, 0.3768], ["N", 0.1667, 0.6667, 0.3632], ["N", 0.3333, 1.0, 0.3632], ["N", 0.1667, 0.1667, 0.3632], ["N", 0.3333, 0.5, 0.3632], ["N", 0.5, 0.8333, 0.3632], ["N", 0.5, 0.3333, 0.3632], ["N", 0.6667, 0.6667, 0.3632], ["N", 0.8333, 1.0, 0.3632], ["N", 0.6667, 0.1667, 0.3632], ["N", 0.8333, 0.5, 0.3632], ["N", 0.0, 0.8333, 0.3632], ["N", 1.0, 0.3333, 0.3632], ["H", 0.3333, 1.0, 0.3414], ["H", 0.1667, 0.1667, 0.3414], ["H", 0.3333, 0.5, 0.3414], ["H", 0.5, 0.8333, 0.3414], ["H", 0.6667, 0.6667, 0.3414], ["H", 0.6667, 0.1667, 0.3414], ["H", 0.8333, 0.5, 0.3414], ["H", 0.0, 0.8333, 0.3414], ["H", 1.0, 0.3333, 0.3414], ["Ga", 0.9982, 0.5082, 0.0006], ["Ga", 0.1649, 0.8378, 0.9977], ["Ga", 0.9992, 0.0055, 0.9973], ["Ga", 0.1613, 0.3372, 0.9993], ["Ga", 0.333, 0.6699, 0.0009], ["Ga", 0.3329, 0.169, 0.0001], ["Ga", 0.4956, 0.5013, 0.0021], ["Ga", 0.6676, 0.841, 0.0038], ["Ga", 0.4985, 0.0038, 0.0015], ["Ga", 0.6656, 0.3368, 0.9981], ["Ga", 0.8333, 0.6743, 0.9985], ["Ga", 0.832, 0.17, 0.9984], ["N", 0.167, 0.6752, 0.0139], ["N", 0.3304, 0.0019, 0.0135], ["N", 0.1656, 0.1706, 0.0121], ["N", 0.329, 0.4994, 0.0144], ["N", 0.498, 0.8373, 0.0149], ["N", 0.4992, 0.3351, 0.0137], ["N", 0.6649, 0.6695, 0.0138], ["N", 0.8376, 0.0073, 0.014], ["N", 0.6671, 0.1718, 0.013], ["N", 0.8287, 0.5054, 0.0126], ["N", 1.0, 0.8394, 0.0123], ["N", 0.9948, 0.3373, 0.0135], ["Ga", 0.1668, 0.6684, 0.0552], ["Ga", 0.3322, 0.9995, 0.0552], ["Ga", 0.1663, 0.167, 0.0545], ["Ga", 0.3322, 0.4994, 0.0557], ["Ga", 0.499, 0.8335, 0.0561], ["Ga", 0.5003, 0.333, 0.0553], ["Ga", 0.6672, 0.6666, 0.0556], ["Ga", 0.8355, 0.0022, 0.0554], ["Ga", 0.6676, 0.168, 0.0549], ["Ga", 0.8324, 0.5007, 0.0547], ["Ga", 0.0005, 0.8344, 0.0544], ["Ga", 0.9991, 0.3337, 0.055], ["N", 0.0, 0.5, 0.069], ["N", 0.1667, 0.8333, 0.069], ["N", 0.0, 0.0, 0.069], ["N", 0.1667, 0.3333, 0.069], ["N", 0.3333, 0.6667, 0.069], ["N", 0.3333, 0.1667, 0.069], ["N", 0.5, 0.5, 0.069], ["N", 0.6667, 0.8333, 0.069], ["N", 0.5, 0.0, 0.069], ["N", 0.6667, 0.3333, 0.069], ["N", 0.8333, 0.6667, 0.069], ["N", 0.8333, 0.1667, 0.069], ["Ga", 0.0, 0.5, 0.1108], ["Ga", 0.1667, 0.8333, 0.1108], ["Ga", 0.0, 0.0, 0.1108], ["Ga", 0.1667, 0.3333, 0.1108], ["Ga", 0.3333, 0.6667, 0.1108], ["Ga", 0.3333, 0.1667, 0.1108], ["Ga", 0.5, 0.5, 0.1108], ["Ga", 0.6667, 0.8333, 0.1108], ["Ga", 0.5, 0.0, 0.1108], ["Ga", 0.6667, 0.3333, 0.1108], ["Ga", 0.8333, 0.6667, 0.1108], ["Ga", 0.8333, 0.1667, 0.1108], ["N", 0.1667, 0.6667, 0.1244], ["N", 0.3333, 1.0, 0.1244], ["N", 0.1667, 0.1667, 0.1244], ["N", 0.3333, 0.5, 0.1244], ["N", 0.5, 0.8333, 0.1244], ["N", 0.5, 0.3333, 0.1244], ["N", 0.6667, 0.6667, 0.1244], ["N", 0.8333, 1.0, 0.1244], ["N", 0.6667, 0.1667, 0.1244], ["N", 0.8333, 0.5, 0.1244], ["N", 0.0, 0.8333, 0.1244], ["N", 1.0, 0.3333, 0.1244], ["Ga", 0.1667, 0.6667, 0.1662], ["Ga", 0.3333, 1.0, 0.1662], ["Ga", 0.1667, 0.1667, 0.1662], ["Ga", 0.3333, 0.5, 0.1662], ["Ga", 0.5, 0.8333, 0.1662], ["Ga", 0.5, 0.3333, 0.1662], ["Ga", 0.6667, 0.6667, 0.1662], ["Ga", 0.8333, 1.0, 0.1662], ["Ga", 0.6667, 0.1667, 0.1662], ["Ga", 0.8333, 0.5, 0.1662], ["Ga", 0.0, 0.8333, 0.1662], ["Ga", 1.0, 0.3333, 0.1662], ["N", 0.0, 0.5, 0.1798], ["N", 0.1667, 0.8333, 0.1798], ["N", 0.0, 0.0, 0.1798], ["N", 0.1667, 0.3333, 0.1798], ["N", 0.3333, 0.6667, 0.1798], ["N", 0.3333, 0.1667, 0.1798], ["N", 0.5, 0.5, 0.1798], ["N", 0.6667, 0.8333, 0.1798], ["N", 0.5, 0.0, 0.1798], ["N", 0.6667, 0.3333, 0.1798], ["N", 0.8333, 0.6667, 0.1798], ["N", 0.8333, 0.1667, 0.1798], ["Ga", 0.0, 0.5, 0.2216], ["Ga", 0.1667, 0.8333, 0.2216], ["Ga", 0.0, 0.0, 0.2216], ["Ga", 0.1667, 0.3333, 0.2216], ["Ga", 0.3333, 0.6667, 0.2216], ["Ga", 0.3333, 0.1667, 0.2216], ["Ga", 0.5, 0.5, 0.2216], ["Ga", 0.6667, 0.8333, 0.2216], ["Ga", 0.5, 0.0, 0.2216], ["Ga", 0.6667, 0.3333, 0.2216], ["Ga", 0.8333, 0.6667, 0.2216], ["Ga", 0.8333, 0.1667, 0.2216], ["N", 0.1667, 0.6667, 0.2352], ["N", 0.3333, 1.0, 0.2352], ["N", 0.1667, 0.1667, 0.2352], ["N", 0.3333, 0.5, 0.2352], ["N", 0.5, 0.8333, 0.2352], ["N", 0.5, 0.3333, 0.2352], ["N", 0.6667, 0.6667, 0.2352], ["N", 0.8333, 1.0, 0.2352], ["N", 0.6667, 0.1667, 0.2352], ["N", 0.8333, 0.5, 0.2352], ["N", 0.0, 0.8333, 0.2352], ["N", 1.0, 0.3333, 0.2352], ["H", 0.3333, 1.0, 0.257], ["H", 0.1667, 0.1667, 0.257], ["H", 0.3333, 0.5, 0.257], ["H", 0.5, 0.8333, 0.257], ["H", 0.6667, 0.6667, 0.257], ["H", 0.6667, 0.1667, 0.257], ["H", 0.8333, 0.5, 0.257], ["H", 0.0, 0.8333, 0.257], ["H", 1.0, 0.3333, 0.257], ["O", 0.6502, 0.3379, 0.9586], ["Hf", 0.6564, 0.1761, 0.6584], ["Hf", 0.998, 0.3125, 0.6651], ["Hf", 0.9928, 0.1803, 0.931], ["O", 0.7937, 0.4319, 0.8016], ["O", 0.7766, 0.7339, 0.7482], ["O", 0.6644, 0.4683, 0.737], ["O", 0.2028, 0.4204, 0.7572], ["O", 0.3528, 0.7996, 0.7937], ["O", 0.9738, 0.2127, 0.8588], ["Hf", 0.2013, 0.6645, 0.6615], ["Hf", 0.9887, 0.8606, 0.9297], ["Hf", 0.7591, 0.6321, 0.8802], ["O", 0.1243, 0.3375, 0.9605], ["O", 0.1568, 0.0461, 0.8484], ["O", 0.0036, 0.022, 0.9567], ["O", 0.2357, 0.6664, 0.9079], ["O", 0.3281, 0.6567, 0.6357], ["O", 0.8025, 0.6626, 0.6381], ["Al", 0.1357, 0.1847, 0.7089], ["O", 0.4747, 0.9632, 0.909], ["O", 0.8182, 0.1422, 0.9589], ["O", 0.3995, 0.1924, 0.9071], ["O", 0.3397, 0.7152, 0.6929], ["O", 0.0137, 0.5431, 0.9624], ["Hf", 0.4521, 0.7978, 0.8838], ["O", 0.8442, 0.8098, 0.857], ["O", 0.0529, 0.0514, 0.7335], ["O", 0.0101, 0.7464, 0.7522], ["O", 0.4578, 0.5746, 0.7391], ["O", 0.4905, 0.4528, 0.6348], ["Hf", 0.137, 0.741, 0.8834], ["O", 0.5121, 0.0189, 0.638], ["O", 0.3556, 0.1725, 0.9602], ["O", 0.5678, 0.5173, 0.851], ["Hf", 0.9591, 0.8543, 0.7247], ["O", 0.3113, 0.8035, 0.8556], ["O", 0.3839, 0.5483, 0.8097], ["Hf", 0.2684, 0.5557, 0.7191], ["O", 0.0295, 0.4981, 0.6388], ["O", 0.4962, 0.005, 0.9616], ["O", 0.6335, 0.8933, 0.8636], ["O", 0.8174, 0.2574, 0.6891], ["O", 0.0686, 0.5458, 0.8616], ["O", 0.3459, 0.5928, 0.8631], ["Hf", 0.3816, 0.4342, 0.7746], ["Hf", 0.0446, 0.2212, 0.8156], ["Al", 0.4017, 0.4901, 0.8448], ["O", 0.073, 0.8551, 0.6916], ["O", 0.6059, 0.1956, 0.739], ["Al", 0.817, 0.8201, 0.6551], ["O", 0.6131, 0.5228, 0.9115], ["O", 0.5903, 0.4975, 0.7886], ["O", 0.8008, 0.5144, 0.6901], ["O", 0.1045, 0.4881, 0.6896], ["O", 0.7942, 0.7962, 0.9106], ["O", 0.1868, 0.9306, 0.9045], ["Hf", 0.1641, 0.9808, 0.6601], ["O", 0.6773, 0.3358, 0.6345], ["Hf", 0.3466, 0.0118, 0.9349], ["O", 0.1868, 0.6349, 0.7464], ["Hf", 0.5085, 0.3492, 0.9379], ["Hf", 0.0477, 0.4462, 0.774], ["O", 0.1855, 0.2911, 0.9064], ["Hf", 0.7569, 0.3556, 0.7184], ["O", 0.3061, 0.1636, 0.638], ["O", 0.1862, 0.8312, 0.6395], ["O", 0.9175, 0.013, 0.8237], ["O", 0.5045, 0.5023, 0.9618], ["O", 0.8324, 0.718, 0.9595], ["O", 0.1674, 0.8745, 0.9577], ["Hf", 0.4242, 0.1557, 0.7264], ["Hf", 0.0107, 0.8924, 0.8242], ["O", 0.5468, 0.772, 0.9182], ["Hf", 0.2734, 0.6582, 0.8232], ["Hf", 0.3353, 0.336, 0.6633], ["Hf", 0.1229, 0.3948, 0.8755], ["O", 0.2548, 0.3679, 0.7018], ["O", 0.8009, 0.0624, 0.9079], ["Hf", 0.6399, 0.9802, 0.9369], ["O", 0.094, 0.63, 0.798], ["O", 0.9901, 0.9498, 0.6399], ["Hf", 0.6739, 0.4841, 0.6594], ["O", 0.1807, 0.3401, 0.6397], ["O", 0.6962, 0.8474, 0.6382], ["O", 0.2239, 0.2521, 0.7977], ["O", 0.0512, 0.7588, 0.8467], ["O", 0.2605, 0.3266, 0.8556], ["O", 0.7762, 0.4866, 0.8562], ["O", 0.3242, 0.6448, 0.9629], ["Hf", 0.6159, 0.4049, 0.8222], ["O", 0.8841, 0.6953, 0.8059], ["O", 0.5619, 0.2432, 0.687], ["Hf", 0.8155, 0.5848, 0.7692], ["Hf", 0.9448, 0.5635, 0.8304], ["O", 0.9467, 0.6854, 0.902], ["Hf", 0.221, 0.153, 0.8838], ["Hf", 0.645, 0.6875, 0.9404], ["O", 0.1128, 0.4361, 0.8183], ["Hf", 0.2163, 0.8121, 0.7671], ["O", 0.0181, 0.1607, 0.682], ["O", 0.8338, 0.1945, 0.6368], ["O", 0.2686, 0.1497, 0.6917], ["Hf", 0.8378, 0.985, 0.8692], ["O", 0.9477, 0.2448, 0.7835], ["O", 0.3716, 0.2418, 0.7588], ["Al", 0.3021, 0.1452, 0.7941], ["O", 0.6649, 0.8514, 0.9645], ["O", 0.8967, 0.4573, 0.75], ["O", 0.4506, 0.2254, 0.8162], ["O", 0.7875, 0.7769, 0.6924], ["Hf", 0.1523, 0.5261, 0.9418], ["O", 0.1796, 0.9616, 0.7932], ["O", 0.3162, 0.9631, 0.7383], ["Hf", 0.6324, 0.6113, 0.7189], ["O", 0.0165, 0.3697, 0.9119], ["O", 0.0188, 0.0326, 0.9012], ["O", 0.5247, 0.4813, 0.6858]]}, "structure_after_r2scan": {"lattice_angstrom": [[9.567, 5.524, 0.0], [-9.567, 5.524, 0.0], [0.0, 0.0, 46.888]], "sites_fractional": [["Ga", 0.0044, 0.4967, 0.6002], ["Ga", 0.1706, 0.8282, 0.5986], ["Ga", 0.9989, 0.9948, 0.5993], ["Ga", 0.1697, 0.333, 0.5998], ["Ga", 0.3359, 0.663, 0.5978], ["Ga", 0.3342, 0.165, 0.5984], ["Ga", 0.4992, 0.4946, 0.5969], ["Ga", 0.6673, 0.8319, 0.6006], ["Ga", 0.5005, 0.9957, 0.5992], ["Ga", 0.6676, 0.3289, 0.5953], ["Ga", 0.8323, 0.6651, 0.5975], ["Ga", 0.835, 0.1656, 0.5979], ["N", 0.1675, 0.6636, 0.5846], ["N", 0.3338, 0.9976, 0.5854], ["N", 0.1648, 0.163, 0.5858], ["N", 0.3336, 0.4954, 0.5843], ["N", 0.5026, 0.8315, 0.5852], ["N", 0.4998, 0.3273, 0.5835], ["N", 0.6654, 0.6641, 0.5846], ["N", 0.8361, 0.9987, 0.5854], ["N", 0.6674, 0.1624, 0.584], ["N", 0.8373, 0.4995, 0.5855], ["N", 0.0028, 0.8303, 0.5855], ["N", 0.0036, 0.3318, 0.5851], ["Ga", 0.1665, 0.6662, 0.5432], ["Ga", 0.3337, 0.9999, 0.5434], ["Ga", 0.1659, 0.1664, 0.5436], ["Ga", 0.3329, 0.4992, 0.543], ["Ga", 0.5009, 0.8334, 0.5435], ["Ga", 0.4994, 0.3323, 0.5424], ["Ga", 0.6662, 0.667, 0.5431], ["Ga", 0.8336, 0.9997, 0.5436], ["Ga", 0.6666, 0.1654, 0.5427], ["Ga", 0.835, 0.5006, 0.5433], ["Ga", 0.0008, 0.8333, 0.5433], ["Ga", 0.001, 0.3335, 0.5435], ["N", 0.0, 0.5, 0.5294], ["N", 0.1667, 0.8333, 0.5294], ["N", 0.0, 0.0, 0.5294], ["N", 0.1667, 0.3333, 0.5294], ["N", 0.3333, 0.6667, 0.5294], ["N", 0.3333, 0.1667, 0.5294], ["N", 0.5, 0.5, 0.5294], ["N", 0.6667, 0.8333, 0.5294], ["N", 0.5, 0.0, 0.5294], ["N", 0.6667, 0.3333, 0.5294], ["N", 0.8333, 0.6667, 0.5294], ["N", 0.8333, 0.1667, 0.5294], ["Ga", 0.0, 0.5, 0.4876], ["Ga", 0.1667, 0.8333, 0.4876], ["Ga", 0.0, 0.0, 0.4876], ["Ga", 0.1667, 0.3333, 0.4876], ["Ga", 0.3333, 0.6667, 0.4876], ["Ga", 0.3333, 0.1667, 0.4876], ["Ga", 0.5, 0.5, 0.4876], ["Ga", 0.6667, 0.8333, 0.4876], ["Ga", 0.5, 0.0, 0.4876], ["Ga", 0.6667, 0.3333, 0.4876], ["Ga", 0.8333, 0.6667, 0.4876], ["Ga", 0.8333, 0.1667, 0.4876], ["N", 0.1667, 0.6667, 0.474], ["N", 0.3333, 1.0, 0.474], ["N", 0.1667, 0.1667, 0.474], ["N", 0.3333, 0.5, 0.474], ["N", 0.5, 0.8333, 0.474], ["N", 0.5, 0.3333, 0.474], ["N", 0.6667, 0.6667, 0.474], ["N", 0.8333, 1.0, 0.474], ["N", 0.6667, 0.1667, 0.474], ["N", 0.8333, 0.5, 0.474], ["N", 0.0, 0.8333, 0.474], ["N", 1.0, 0.3333, 0.474], ["Ga", 0.1667, 0.6667, 0.4322], ["Ga", 0.3333, 1.0, 0.4322], ["Ga", 0.1667, 0.1667, 0.4322], ["Ga", 0.3333, 0.5, 0.4322], ["Ga", 0.5, 0.8333, 0.4322], ["Ga", 0.5, 0.3333, 0.4322], ["Ga", 0.6667, 0.6667, 0.4322], ["Ga", 0.8333, 1.0, 0.4322], ["Ga", 0.6667, 0.1667, 0.4322], ["Ga", 0.8333, 0.5, 0.4322], ["Ga", 0.0, 0.8333, 0.4322], ["Ga", 1.0, 0.3333, 0.4322], ["N", 0.0, 0.5, 0.4186], ["N", 0.1667, 0.8333, 0.4186], ["N", 0.0, 0.0, 0.4186], ["N", 0.1667, 0.3333, 0.4186], ["N", 0.3333, 0.6667, 0.4186], ["N", 0.3333, 0.1667, 0.4186], ["N", 0.5, 0.5, 0.4186], ["N", 0.6667, 0.8333, 0.4186], ["N", 0.5, 0.0, 0.4186], ["N", 0.6667, 0.3333, 0.4186], ["N", 0.8333, 0.6667, 0.4186], ["N", 0.8333, 0.1667, 0.4186], ["Ga", 0.0, 0.5, 0.3768], ["Ga", 0.1667, 0.8333, 0.3768], ["Ga", 0.0, 0.0, 0.3768], ["Ga", 0.1667, 0.3333, 0.3768], ["Ga", 0.3333, 0.6667, 0.3768], ["Ga", 0.3333, 0.1667, 0.3768], ["Ga", 0.5, 0.5, 0.3768], ["Ga", 0.6667, 0.8333, 0.3768], ["Ga", 0.5, 0.0, 0.3768], ["Ga", 0.6667, 0.3333, 0.3768], ["Ga", 0.8333, 0.6667, 0.3768], ["Ga", 0.8333, 0.1667, 0.3768], ["N", 0.1667, 0.6667, 0.3632], ["N", 0.3333, 1.0, 0.3632], ["N", 0.1667, 0.1667, 0.3632], ["N", 0.3333, 0.5, 0.3632], ["N", 0.5, 0.8333, 0.3632], ["N", 0.5, 0.3333, 0.3632], ["N", 0.6667, 0.6667, 0.3632], ["N", 0.8333, 1.0, 0.3632], ["N", 0.6667, 0.1667, 0.3632], ["N", 0.8333, 0.5, 0.3632], ["N", 0.0, 0.8333, 0.3632], ["N", 1.0, 0.3333, 0.3632], ["H", 0.3333, 1.0, 0.3414], ["H", 0.1667, 0.1667, 0.3414], ["H", 0.3333, 0.5, 0.3414], ["H", 0.5, 0.8333, 0.3414], ["H", 0.6667, 0.6667, 0.3414], ["H", 0.6667, 0.1667, 0.3414], ["H", 0.8333, 0.5, 0.3414], ["H", 0.0, 0.8333, 0.3414], ["H", 1.0, 0.3333, 0.3414], ["Ga", 0.9986, 0.5067, 0.0005], ["Ga", 0.1653, 0.8369, 0.9979], ["Ga", 0.9993, 0.0039, 0.9974], ["Ga", 0.1614, 0.3357, 0.9994], ["Ga", 0.3325, 0.668, 0.0008], ["Ga", 0.3336, 0.1679, 0.0002], ["Ga", 0.4956, 0.4999, 0.002], ["Ga", 0.6677, 0.8393, 0.0036], ["Ga", 0.4989, 0.0027, 0.0016], ["Ga", 0.6663, 0.3358, 0.9984], ["Ga", 0.8336, 0.6732, 0.9985], ["Ga", 0.832, 0.1685, 0.9984], ["N", 0.1671, 0.674, 0.0139], ["N", 0.3309, 0.0008, 0.0136], ["N", 0.166, 0.1693, 0.0122], ["N", 0.3292, 0.498, 0.0144], ["N", 0.4983, 0.8359, 0.0147], ["N", 0.4998, 0.3343, 0.0138], ["N", 0.6652, 0.6683, 0.0138], ["N", 0.8376, 0.0059, 0.0139], ["N", 0.6674, 0.1707, 0.0131], ["N", 0.8296, 0.5048, 0.0126], ["N", 0.0003, 0.8383, 0.0124], ["N", 0.995, 0.3361, 0.0135], ["Ga", 0.1668, 0.6683, 0.0551], ["Ga", 0.3323, 0.9994, 0.0552], ["Ga", 0.1663, 0.1669, 0.0545], ["Ga", 0.3322, 0.4992, 0.0556], ["Ga", 0.499, 0.8334, 0.0559], ["Ga", 0.5003, 0.333, 0.0553], ["Ga", 0.6671, 0.6665, 0.0555], ["Ga", 0.8355, 0.002, 0.0553], ["Ga", 0.6676, 0.1678, 0.0549], ["Ga", 0.8325, 0.5007, 0.0547], ["Ga", 0.0004, 0.8343, 0.0544], ["Ga", 0.999, 0.3335, 0.055], ["N", 0.0, 0.5, 0.069], ["N", 0.1667, 0.8333, 0.069], ["N", 0.0, 0.0, 0.069], ["N", 0.1667, 0.3333, 0.069], ["N", 0.3333, 0.6667, 0.069], ["N", 0.3333, 0.1667, 0.069], ["N", 0.5, 0.5, 0.069], ["N", 0.6667, 0.8333, 0.069], ["N", 0.5, 0.0, 0.069], ["N", 0.6667, 0.3333, 0.069], ["N", 0.8333, 0.6667, 0.069], ["N", 0.8333, 0.1667, 0.069], ["Ga", 0.0, 0.5, 0.1108], ["Ga", 0.1667, 0.8333, 0.1108], ["Ga", 0.0, 0.0, 0.1108], ["Ga", 0.1667, 0.3333, 0.1108], ["Ga", 0.3333, 0.6667, 0.1108], ["Ga", 0.3333, 0.1667, 0.1108], ["Ga", 0.5, 0.5, 0.1108], ["Ga", 0.6667, 0.8333, 0.1108], ["Ga", 0.5, 0.0, 0.1108], ["Ga", 0.6667, 0.3333, 0.1108], ["Ga", 0.8333, 0.6667, 0.1108], ["Ga", 0.8333, 0.1667, 0.1108], ["N", 0.1667, 0.6667, 0.1244], ["N", 0.3333, 1.0, 0.1244], ["N", 0.1667, 0.1667, 0.1244], ["N", 0.3333, 0.5, 0.1244], ["N", 0.5, 0.8333, 0.1244], ["N", 0.5, 0.3333, 0.1244], ["N", 0.6667, 0.6667, 0.1244], ["N", 0.8333, 1.0, 0.1244], ["N", 0.6667, 0.1667, 0.1244], ["N", 0.8333, 0.5, 0.1244], ["N", 0.0, 0.8333, 0.1244], ["N", 1.0, 0.3333, 0.1244], ["Ga", 0.1667, 0.6667, 0.1662], ["Ga", 0.3333, 1.0, 0.1662], ["Ga", 0.1667, 0.1667, 0.1662], ["Ga", 0.3333, 0.5, 0.1662], ["Ga", 0.5, 0.8333, 0.1662], ["Ga", 0.5, 0.3333, 0.1662], ["Ga", 0.6667, 0.6667, 0.1662], ["Ga", 0.8333, 1.0, 0.1662], ["Ga", 0.6667, 0.1667, 0.1662], ["Ga", 0.8333, 0.5, 0.1662], ["Ga", 0.0, 0.8333, 0.1662], ["Ga", 1.0, 0.3333, 0.1662], ["N", 0.0, 0.5, 0.1798], ["N", 0.1667, 0.8333, 0.1798], ["N", 0.0, 0.0, 0.1798], ["N", 0.1667, 0.3333, 0.1798], ["N", 0.3333, 0.6667, 0.1798], ["N", 0.3333, 0.1667, 0.1798], ["N", 0.5, 0.5, 0.1798], ["N", 0.6667, 0.8333, 0.1798], ["N", 0.5, 0.0, 0.1798], ["N", 0.6667, 0.3333, 0.1798], ["N", 0.8333, 0.6667, 0.1798], ["N", 0.8333, 0.1667, 0.1798], ["Ga", 0.0, 0.5, 0.2216], ["Ga", 0.1667, 0.8333, 0.2216], ["Ga", 0.0, 0.0, 0.2216], ["Ga", 0.1667, 0.3333, 0.2216], ["Ga", 0.3333, 0.6667, 0.2216], ["Ga", 0.3333, 0.1667, 0.2216], ["Ga", 0.5, 0.5, 0.2216], ["Ga", 0.6667, 0.8333, 0.2216], ["Ga", 0.5, 0.0, 0.2216], ["Ga", 0.6667, 0.3333, 0.2216], ["Ga", 0.8333, 0.6667, 0.2216], ["Ga", 0.8333, 0.1667, 0.2216], ["N", 0.1667, 0.6667, 0.2352], ["N", 0.3333, 1.0, 0.2352], ["N", 0.1667, 0.1667, 0.2352], ["N", 0.3333, 0.5, 0.2352], ["N", 0.5, 0.8333, 0.2352], ["N", 0.5, 0.3333, 0.2352], ["N", 0.6667, 0.6667, 0.2352], ["N", 0.8333, 1.0, 0.2352], ["N", 0.6667, 0.1667, 0.2352], ["N", 0.8333, 0.5, 0.2352], ["N", 0.0, 0.8333, 0.2352], ["N", 1.0, 0.3333, 0.2352], ["H", 0.3333, 1.0, 0.257], ["H", 0.1667, 0.1667, 0.257], ["H", 0.3333, 0.5, 0.257], ["H", 0.5, 0.8333, 0.257], ["H", 0.6667, 0.6667, 0.257], ["H", 0.6667, 0.1667, 0.257], ["H", 0.8333, 0.5, 0.257], ["H", 0.0, 0.8333, 0.257], ["H", 1.0, 0.3333, 0.257], ["O", 0.6507, 0.3359, 0.959], ["Hf", 0.6551, 0.1694, 0.6591], ["Hf", 0.9961, 0.3032, 0.6657], ["Hf", 0.9926, 0.1738, 0.9311], ["O", 0.7932, 0.4245, 0.8016], ["O", 0.7748, 0.7255, 0.7481], ["O", 0.6675, 0.464, 0.7359], ["O", 0.1988, 0.4072, 0.757], ["O", 0.3511, 0.7901, 0.7947], ["O", 0.9759, 0.2041, 0.8589], ["Hf", 0.1992, 0.6574, 0.6618], ["Hf", 0.9888, 0.8548, 0.9295], ["Hf", 0.7604, 0.6238, 0.8802], ["O", 0.124, 0.3327, 0.9606], ["O", 0.1522, 0.0379, 0.8488], ["O", 0.0029, 0.017, 0.957], ["O", 0.235, 0.6619, 0.908], ["O", 0.3277, 0.653, 0.6361], ["O", 0.8103, 0.666, 0.6377], ["Al", 0.137, 0.1761, 0.7091], ["O", 0.4766, 0.959, 0.909], ["O", 0.8173, 0.1381, 0.9591], ["O", 0.4004, 0.1866, 0.9076], ["O", 0.3376, 0.7077, 0.6935], ["O", 0.0132, 0.5377, 0.9622], ["Hf", 0.4546, 0.7947, 0.8835], ["O", 0.8455, 0.8018, 0.8573], ["O", 0.0543, 0.0421, 0.7338], ["O", 0.0092, 0.7377, 0.752], ["O", 0.4539, 0.5645, 0.7394], ["O", 0.4918, 0.4542, 0.6351], ["Hf", 0.1389, 0.737, 0.8833], ["O", 0.5141, 0.0143, 0.6378], ["O", 0.3573, 0.1694, 0.9606], ["O", 0.5711, 0.5125, 0.8507], ["Hf", 0.9578, 0.8456, 0.7248], ["O", 0.3122, 0.7985, 0.8558], ["O", 0.3805, 0.5367, 0.81], ["Hf", 0.2661, 0.547, 0.7192], ["O", 0.0287, 0.4935, 0.639], ["O", 0.4967, 0.0012, 0.9618], ["O", 0.6366, 0.8879, 0.8639], ["O", 0.8167, 0.2451, 0.69], ["O", 0.0753, 0.5422, 0.8605], ["O", 0.3502, 0.5884, 0.8634], ["Hf", 0.3773, 0.4225, 0.7747], ["Hf", 0.0389, 0.2092, 0.8151], ["Al", 0.4043, 0.4845, 0.845], ["O", 0.071, 0.8484, 0.6914], ["O", 0.6051, 0.1908, 0.7428], ["Al", 0.8208, 0.8209, 0.6552], ["O", 0.6145, 0.5177, 0.9115], ["O", 0.5862, 0.4857, 0.7882], ["O", 0.7984, 0.4915, 0.6884], ["O", 0.1036, 0.4793, 0.6899], ["O", 0.7942, 0.7908, 0.9103], ["O", 0.188, 0.9251, 0.9045], ["Hf", 0.1655, 0.9761, 0.6604], ["O", 0.6706, 0.3296, 0.6355], ["Hf", 0.3482, 0.008, 0.9349], ["O", 0.1853, 0.6244, 0.747], ["Hf", 0.5095, 0.3456, 0.938], ["Hf", 0.0458, 0.4359, 0.774], ["O", 0.1853, 0.2826, 0.9068], ["Hf", 0.7523, 0.3408, 0.7192], ["O", 0.3084, 0.1596, 0.6381], ["O", 0.1868, 0.8265, 0.6397], ["O", 0.9142, 0.0021, 0.8235], ["O", 0.5047, 0.4981, 0.9619], ["O", 0.8322, 0.7146, 0.9596], ["O", 0.1682, 0.8722, 0.9579], ["Hf", 0.4252, 0.1427, 0.7277], ["Hf", 0.0087, 0.8833, 0.8241], ["O", 0.546, 0.7665, 0.9182], ["Hf", 0.2715, 0.6475, 0.8238], ["Hf", 0.3374, 0.3307, 0.6635], ["Hf", 0.1244, 0.3866, 0.8753], ["O", 0.2559, 0.36, 0.7016], ["O", 0.8028, 0.0556, 0.9083], ["Hf", 0.6402, 0.9757, 0.9368], ["O", 0.0928, 0.6192, 0.7982], ["O", 0.9934, 0.95, 0.6401], ["Hf", 0.6809, 0.4893, 0.6586], ["O", 0.1802, 0.3336, 0.6401], ["O", 0.6976, 0.8447, 0.6384], ["O", 0.2207, 0.2416, 0.7985], ["O", 0.0493, 0.7504, 0.8467], ["O", 0.2663, 0.3222, 0.8568], ["O", 0.7774, 0.4783, 0.8564], ["O", 0.3217, 0.6389, 0.9631], ["Hf", 0.6158, 0.3966, 0.8219], ["O", 0.8828, 0.6861, 0.8058], ["O", 0.5552, 0.2137, 0.6899], ["Hf", 0.8153, 0.5764, 0.7687], ["Hf", 0.9442, 0.5558, 0.8304], ["O", 0.948, 0.6797, 0.9022], ["Hf", 0.2223, 0.1464, 0.8839], ["Hf", 0.6447, 0.6829, 0.94], ["O", 0.1103, 0.4238, 0.8182], ["Hf", 0.2151, 0.801, 0.7679], ["O", 0.0164, 0.1523, 0.6829], ["O", 0.8339, 0.1911, 0.6369], ["O", 0.268, 0.1414, 0.6919], ["Hf", 0.8402, 0.9769, 0.8695], ["O", 0.9434, 0.2341, 0.783], ["O", 0.3675, 0.2303, 0.7594], ["Al", 0.3005, 0.1362, 0.7944], ["O", 0.6644, 0.8463, 0.9644], ["O", 0.8948, 0.4472, 0.75], ["O", 0.4489, 0.2176, 0.8167], ["O", 0.7855, 0.7656, 0.6918], ["Hf", 0.1512, 0.5205, 0.9415], ["O", 0.1788, 0.9522, 0.7936], ["O", 0.3191, 0.95, 0.7392], ["Hf", 0.6284, 0.6046, 0.7193], ["O", 0.0187, 0.364, 0.9114], ["O", 0.0194, 0.0256, 0.9015], ["O", 0.5287, 0.4697, 0.6863]]}, "definitions": "The barrier for holes is the channel's valence edge less the insulator's, and that for electrons is the insulator's conduction edge less the channel's. By our own rule, the glass's valence edge passes over one filled level for every 20 anions, which in oxides usually puts it 0.2 to 0.7 eV under the highest, and with nitrogen can put it further. Its conduction edge passes over up to as many empty levels that are spread over fewer than ten atoms.", "run_times": ["r²SCAN and HSE06 on the channel's crystal (4 atoms): 11 s on 16 vCPUs (Intel Xeon).", "melt, quench and vibrations of the glass with PET-MAD, 6 runs (103 atoms): 2,058 to 2,235 s each on 4 vCPUs (AMD EPYC).", "r²SCAN relaxation of the glass in the DFT code, 6 runs (103 atoms): 117 to 565 s each on 16 vCPUs (AMD EPYC, Intel Xeon).", "levels of the glass in the DFT code, once with HSE06 and twice with dielectric-dependent PBE0, 6 runs (103 atoms): 446 to 1,844 s each on 16 vCPUs (AMD EPYC, Intel Xeon).", "melt and quench of the insulator on the channel with PET-MAD, 10 runs (286 atoms): 1,303 to 2,314 s each on 16 vCPUs (AMD EPYC).", "r²SCAN relaxation of the stack in the DFT code, 10 runs (376 atoms): 416 to 977 s each on 16 vCPUs (AMD EPYC)."]}